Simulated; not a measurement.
{"formula": "Mg6CrVO8", "space_group": "P4/mmm", "property": "relaxed structure and formation energy", "method": {"name": "r²SCAN+U (U = 1 eV on Cr and 1 eV on V)", "program": "dft", "known_error": "On oxides and halides with a U in our tests, it missed measured formation enthalpies by 0.03 eV per atom and volumes by 1% on average. Its competing phases and elements may have used any of our builds. Put on one zero, their energies agreed within 0.13 meV per atom in nine of ten, but about one magnetic run in fifty ended in another state."}, "notes": ["A learned potential took the relaxation's first steps, and DFT finished it. No distortion of lower symmetry was looked for, except any that an order of spins or orbitals brings, so the crystal may be unstable against one.", "The hull is built from a list of measured and predicted phases of these elements, in the same method. Most of those were relaxed by a learned potential and then loosely by DFT, which in a few left the potential's cell as it was.", "The energies of the metals with a U, and of O₂, F₂ and Cl₂, each have a shift that is fitted to measured formation enthalpies.", "A label such as Mg1 counts that element's sites, in the structure's order.", "The formation energy is relative to hcp Mg, Cr's fitted energy, V's fitted energy and O₂'s fitted energy.", "r²SCAN+U can choose the wrong magnetic order, or give one to a crystal that really has none."], "caution": "Some of these results are doubtful; see the notes after them.", "structure": {"cell": {"a": 4.27, "c": 8.428}, "sites": [["Mg", "1a", 0, 0, 0], ["Mg", "1b", 0, 0, 0.5], ["Mg", "4i", 0, 0.5, 0.2488], ["Cr", "1c", 0.5, 0.5, 0], ["V", "1d", 0.5, 0.5, 0.5], ["O", "2e", 0, 0.5, 0.5], ["O", "2f", 0, 0.5, 0], ["O", "2g", 0, 0, 0.2503], ["O", "2h", 0.5, 0.5, 0.2474]], "relaxed_in": "r²SCAN+U (U = 1 eV on Cr and 1 eV on V)", "before_relaxation": {"source": "a calculated one from the Materials Project", "space_group": "P4/mmm", "cell": {"a": 4.271, "c": 8.807}, "sites": [["Mg", "1a", 0, 0, 0], ["Mg", "1b", 0, 0, 0.5], ["Mg", "4i", 0, 0.5, 0.2531], ["Cr", "1c", 0.5, 0.5, 0], ["V", "1d", 0.5, 0.5, 0.5], ["O", "2e", 0, 0.5, 0.5], ["O", "2f", 0, 0.5, 0], ["O", "2g", 0, 0, 0.2489], ["O", "2h", 0.5, 0.5, 0.2563]]}}, "values": {"formation_energy_eV_per_atom": -2.724, "energy_above_hull_meV_per_atom": 89, "band_gap_eV": 0.0, "states_at_fermi_level_per_eV_per_atom": 0.04, "unenhanced_sommerfeld_coefficient_mJ_per_K2_per_mol_of_atoms": 0.1, "density_g_per_cm3": 4.07, "volume_Å3_per_atom": 9.6, "magnetic_order": "antiferromagnetic", "kind_of_order_is_decided_in_this_method": true, "net_moment_μB_per_formula_unit": 0.0, "dimensions_of_bonding": 3, "is_polar": false, "nearest_neighbours_Å": {"Cr–O": 2.08, "Mg–O": 2.1, "V–O": 2.13}, "neighbours": {"Mg1, Mg2 and Mg3": "6 O at 2.10 to 2.14 Å [MgO₆ octahedron]", "Cr": "6 O (2 at 2.08 and 4 at 2.14 Å) [CrO₆ octahedron]", "V": "6 O (2 at 2.13 and 4 at 2.14 Å) [VO₆ octahedron]", "O1": "4 Mg (2 at 2.12 and 2 at 2.14 Å) and 2 V at 2.14 Å", "O2": "4 Mg (2 at 2.10 and 2 at 2.14 Å) and 2 Cr at 2.14 Å", "O3": "6 Mg (1 at 2.10, 1 at 2.11 and 4 at 2.14 Å)", "O4": "1 Cr at 2.08 Å, 1 V at 2.13 Å and 4 Mg at 2.14 Å"}, "shortest_distances_of_other_pairs_Å": {"Mg–Mg": 2.99, "Mg–Cr": 2.99, "Mg–V": 3.01}, "lowest_mixture_of_other_formulas": [{"formula": "MgO", "space_group": "Fm-3m", "share_of_atoms": 0.667, "formation_energy_eV_per_atom": -3.047, "structure_is_from": "the Materials Project"}, {"formula": "MgV2O4", "space_group": "I4_1/a", "share_of_atoms": 0.219, "formation_energy_eV_per_atom": -2.7, "structure_is_from": "the Materials Project"}, {"formula": "MgCr2O4", "space_group": "Fd-3m", "share_of_atoms": 0.073, "formation_energy_eV_per_atom": -2.621, "structure_is_from": "the Materials Project"}, {"formula": "Cr", "share_of_atoms": 0.042}], "energy_above_that_mixture_meV_per_atom": 89}, "notes_on_the_results": {"notes": ["The states at the Fermi level are averaged over about 0.1 eV. Its bands overlap so little that this average may be what gives it most of them, so they and the Sommerfeld coefficient are only rough.", "Through its 6 O, Mg1 shares edges with 8 Mg and 4 Cr, and corners with 6 Mg (Mg–O–Mg 180°). Through its 6 O, Mg2 shares edges with 8 Mg and 4 V, and corners with 6 Mg (Mg–O–Mg 180°). Through its 6 O, Mg3 shares edges with 8 Mg, 2 Cr and 2 V, and corners with 6 Mg (Mg–O–Mg 179 to 180°). Through its 6 O, Cr shares edges with 12 Mg, and corners with 4 Cr (Cr–O–Cr 180°) and 2 V. Through its 6 O, V shares edges with 12 Mg, and corners with 2 Cr and 4 V (V–O–V 180°).", "Another structure of this formula, one from the Materials Project in space group P4/mmm too but with its atoms arranged differently, lies 9 meV per atom below the crystal. That structure has a formation energy of −2.733 eV per atom and 9.6 Å³ per atom, and is listed with 16 atoms in its primitive cell. On its own mesh of k-points, that structure's gap is zero in r²SCAN+U (a full calculation may find another magnetic order, and a gap that differs by about 1 eV).", "The lowest calculated mixture of competing phases rests on the fitted energy of Cr, with which that metal's compounds are usually off by 0.1 eV for each of its atoms, and seldom by over 0.3. Alloys and other metal-rich compounds of Cr are left out in r²SCAN+U, and one of them might lower the mixture.", "Occupations of the d shells' natural orbitals, out of 1 for each spin, with U = 1 eV on Cr and 1 eV on V: Cr, majority 1.00 × 3, 0.77, 0.48 and minority 0.14, 0.13, 0.06 × 3; V, majority 0.99 × 3, 0.16 × 2 and minority 0.13 × 2, 0.06 × 3.", "The electrons with a U may settle in several states, and this is the lowest that a search found in this cell.", "Any gap is under 0.05 eV, as the valence and conduction bands touch or nearly do. They are at most 0.01 eV apart.", "The crystal comes out as a metal with its U, which suits insulators: a U favours moments, and an order of charges or orbitals that would open a gap can be missed."]}, "run_times": {"relaxation_and_ground_state": ["The learned potential PET-OMat, first guess at the structure, which DFT may not use (16 atoms): 9 s on 4 vCPUs (AMD EPYC).", "r²SCAN+U single point, 7 runs (16 atoms, spin-polarised): from 13 s (64 k-points) to 26 s (256 k-points, light settings) on 4 vCPUs (AMD EPYC), summing to 2.3 min.", "r²SCAN+U single point, 16 runs (spin-polarised): from 9 s (64 atoms, 18 k-points, light settings) to 44 s (64 atoms, 72 k-points) on 16 vCPUs (AMD EPYC), summing to 5.3 min.", "r²SCAN+U search for the lowest filling of the orbitals, 2 runs (spin-polarised, light settings): 17 s (16 atoms, 16 k-points) and 33 s (64 atoms, 9 k-points) on 4 vCPUs (AMD EPYC).", "r²SCAN+U relaxation, 6 runs (spin-polarised): from 16 s (16 atoms, 216 k-points, 8 steps) to 61 s (64 atoms, 72 k-points, 6 steps) on 16 vCPUs (AMD EPYC), summing to 3.8 min.", "r²SCAN+U single point with band energies, 4 runs (64 atoms, 72 k-points, spin-polarised): from 47 s (bands at 6 k-points) to 84 s (bands at 37 k-points) on 16 vCPUs (AMD EPYC), summing to 4.5 min.", "Together these used 3.8 vCPU-hours."]}}